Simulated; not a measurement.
{"material": "amorphous Hf₅₄Sr₂₅Nb₂₁ oxide", "family": "amorphous high-κ oxides", "design": {"base": "Hf", "second": "Sr", "second_percent": 25, "third": "Nb", "third_percent": 21, "fourth": null, "fourth_percent": 0, "nitrogen": 0}, "nominal_atomic_percent": {"Hf": 18.91, "Nb": 7.36, "O": 64.97, "Sr": 8.76}, "method": "One cell of this glass, which learned potentials quenched from the melt and DFT then relaxed. One cell's values scatter about the glass's. Springs kept the hot anions from pairing. So fast a quench leaves more disorder than a real glass has, and the composition may really crystallise or unmix. VASP then calculated the cells in r²SCAN+rVV10 at one k-point, without spin. A cell counts as relaxed if no force is over 0.15 eV/Å. A learned potential proposes how the ions follow a strain or a field, and directions in which it slides are pinned. That can leave one cell's modulus a fifth too high. The moduli are Voigt's averages, an upper bound. Neighbours are counted within 1.32 times the cation's usual distance to its three nearest anions, and their means are over the cations. The mean bond length averages each kind of bond's median. The formation energy is from the elements' crystals and molecules, whose runs had their own cutoff and k-meshes, with no correction. The electrons' responses are plain r²SCAN's. The spectrum is of independent electrons on a finer mesh, with the empty bands raised by HSE06's shift. Tauc's line is fitted where α is 30,000 to 200,000 per cm, and no gap is given where it ends well below the cells' lowest transitions. The index is at 633 nm, from ε∞ in a finite field, with that spectrum's dispersion.", "check_against_measurements": {"summary": "Against measurements on dense films and bulk glasses of oxides and oxynitrides, this method's mean error, and its root-mean-square error in a change, were: density 1% low and 5% (45 cases); Young's modulus 18% low and 21% (29 cases); index 1% high and 3% (34 cases); dielectric constant κ 3% low and 37% (76 cases); Tauc gap 13% low and 23% (31 cases, and 1 with no value). Over amorphous materials of all sorts, they were 1% high and 2% for 50 bond lengths, and 1% high and 13% for 53 coordination numbers. No formation energy or thermal conductivity was compared.", "properties": {"density": {"bar": "met", "least_change_taken_as_resolved": "12%"}, "Young's modulus": {"bar": "missed, with an error in a change of 21% (23% among films), against a bar of 11% and 64% for predicting no change", "least_change_taken_as_resolved": "26%"}, "refractive index": {"bar": "missed, with an error in a change of 4.1% among films, against a bar of 3.5% and 19% for predicting no change", "least_change_taken_as_resolved": "7%"}, "dielectric constant κ": {"bar": "missed, with an error in a change of 37% (45% among films), against a bar of 15% and 90% for predicting no change", "least_change_taken_as_resolved": "57%"}, "Tauc gap": {"bar": "missed, with an error in a change of 23%, against a bar of 9% and 39% for predicting no change", "least_change_taken_as_resolved": "26%"}, "mean bond length": {"bar": "missed, with an error in a change of 2.7% among films, against a bar of 2% and 22% for predicting no change", "least_change_taken_as_resolved": "4%"}, "mean coordination number": {"bar": "missed, with an error in a change of 13% (15% among films), against a bar of 10% and 69% for predicting no change", "least_change_taken_as_resolved": "17%"}}}, "atoms_in_the_cell": {"Hf": 19, "Nb": 8, "O": 66, "Sr": 8}, "density_g_per_cm3": 6.994, "youngs_modulus_gpa": 109.23, "mean_coordination": 6.286, "mean_bond_length_angstrom": 2.208, "formation_energy_ev_per_atom": -3.469, "bulk_modulus_gpa": 92.725, "shear_modulus_gpa": 41.893, "failures": [], "structure_from_the_learned_potential": {"cubic_cell_side_angstrom": 11.271, "positions_angstrom": {"Hf": [[1.336, 4.041, 1.699], [8.703, 6.891, 9.542], [10.199, 3.114, 3.852], [10.565, 3.942, 9.724], [4.528, 10.734, 9.585], [8.68, 11.212, 2.63], [2.487, 2.449, 10.047], [7.465, 9.951, 11.228], [1.467, 5.814, 4.452], [4.328, 4.218, 7.085], [6.632, 6.653, 1.345], [3.924, 2.941, 4.072], [7.135, 3.36, 3.157], [5.159, 6.624, 4.268], [5.801, 1.463, 6.32], [5.132, 7.111, 9.664], [9.338, 11.225, 6.004], [9.755, 5.647, 1.52], [10.572, 9.208, 0.637]], "Nb": [[4.003, 9.741, 4.994], [8.553, 8.233, 3.952], [1.16, 3.439, 6.735], [1.343, 6.808, 10.786], [4.975, 3.811, 0.428], [1.795, 10.904, 0.142], [10.787, 8.425, 6.699], [9.844, 0.62, 9.699]], "O": [[1.015, 1.8, 5.995], [0.786, 10.449, 1.654], [6.971, 7.195, 8.711], [6.284, 8.194, 11.185], [5.941, 11.242, 10.871], [10.897, 3.774, 7.678], [3.054, 7.179, 10.056], [0.032, 4.236, 5.187], [4.858, 2.967, 2.106], [3.534, 10.173, 0.235], [0.721, 8.818, 8.009], [5.978, 3.181, 7.467], [5.419, 10.888, 5.311], [9.278, 11.004, 0.64], [9.756, 9.204, 2.505], [9.017, 8.703, 10.597], [3.111, 6.83, 3.9], [3.433, 9.873, 3.263], [2.479, 4.235, 3.379], [9.023, 9.46, 6.91], [4.602, 2.619, 10.26], [2.726, 0.403, 9.505], [8.23, 6.013, 0.152], [10.725, 7.138, 0.492], [1.921, 6.102, 1.101], [3.267, 1.267, 3.547], [4.631, 8.08, 5.714], [0.577, 5.656, 9.534], [6.216, 5.217, 2.81], [8.955, 4.938, 9.075], [9.729, 7.41, 5.015], [10.182, 0.638, 7.866], [10.95, 4.364, 0.424], [2.735, 3.856, 0.21], [0.087, 5.426, 2.886], [7.014, 7.538, 4.825], [9.25, 2.331, 10.111], [1.228, 8.727, 11.144], [5.16, 5.774, 0.089], [2.646, 10.097, 6.105], [4.719, 8.921, 8.788], [0.386, 2.543, 2.616], [9.034, 3.927, 2.358], [8.189, 11.101, 9.537], [5.901, 2.367, 4.44], [5.317, 0.404, 8.057], [0.092, 10.803, 10.31], [4.528, 5.879, 8.201], [4.896, 4.911, 5.28], [0.535, 2.273, 9.703], [2.147, 1.362, 0.601], [6.727, 3.51, 0.318], [9.794, 7.17, 7.84], [8.305, 10.146, 4.426], [5.428, 7.684, 2.554], [2.345, 4.935, 6.144], [8.379, 3.599, 4.738], [8.383, 6.948, 2.502], [7.131, 10.111, 1.914], [0.842, 7.239, 5.776], [7.523, 1.515, 2.431], [7.679, 0.892, 6.54], [2.576, 3.382, 8.185], [3.844, 2.446, 6.042], [11.123, 10.142, 5.714], [9.85, 1.063, 4.152]], "Sr": [[9.091, 5.14, 6.546], [1.154, 0.267, 3.851], [3.27, 8.109, 1.681], [2.698, 7.489, 7.381], [5.068, 0.337, 2.107], [6.662, 9.138, 7.009], [1.232, 11.201, 7.644], [6.882, 2.11, 9.496]]}}, "structure_relaxed_by_dft": {"cubic_cell_side_angstrom": 11.184, "positions_angstrom": {"Hf": [[1.29, 3.82, 1.603], [8.705, 6.842, 9.529], [10.076, 3.109, 3.857], [10.465, 3.909, 9.472], [4.513, 10.829, 9.603], [8.733, 11.068, 2.612], [2.585, 2.594, 9.872], [7.325, 9.884, 11.182], [1.423, 5.646, 4.407], [4.39, 4.224, 6.998], [6.578, 6.668, 1.363], [3.878, 2.932, 4.066], [7.038, 3.286, 2.955], [5.094, 6.552, 4.2], [5.833, 1.482, 6.241], [5.131, 7.123, 9.586], [9.325, 11.034, 5.94], [9.692, 5.525, 1.418], [10.485, 9.106, 0.582]], "Nb": [[3.951, 9.619, 5.079], [8.506, 8.071, 3.965], [1.082, 3.416, 6.905], [1.331, 6.769, 10.606], [4.963, 3.831, 0.477], [1.657, 11.055, 0.223], [10.736, 8.223, 6.678], [9.618, 0.394, 9.631]], "O": [[1.071, 1.795, 6.123], [0.61, 10.613, 1.668], [6.988, 7.232, 8.679], [6.185, 8.183, 11.14], [5.868, 0.077, 10.966], [10.523, 3.944, 7.415], [3.049, 7.186, 9.907], [0.125, 4.092, 5.102], [4.845, 2.935, 2.13], [3.405, 10.41, 0.448], [0.695, 8.607, 8.067], [6.146, 3.264, 7.298], [5.365, 10.813, 5.239], [9.196, 10.909, 0.556], [9.762, 9.044, 2.449], [8.918, 8.728, 10.446], [3.08, 6.718, 3.851], [3.151, 9.759, 3.441], [2.442, 4.165, 3.253], [8.967, 9.231, 6.791], [4.662, 2.678, 10.144], [2.711, 0.56, 9.511], [8.095, 5.983, 0.154], [10.533, 7.019, 0.135], [1.83, 6.022, 0.984], [3.181, 1.279, 3.464], [4.657, 7.97, 5.7], [0.689, 5.503, 9.365], [6.083, 5.196, 2.708], [8.741, 4.816, 9.106], [9.716, 7.23, 4.967], [10.055, 0.469, 7.832], [10.867, 4.233, 0.309], [2.869, 3.871, 0.238], [0.05, 5.303, 2.794], [7.018, 7.297, 4.833], [9.374, 2.175, 9.995], [1.254, 8.688, 0.085], [5.16, 5.76, 0.053], [2.784, 9.921, 6.404], [4.751, 9.005, 8.859], [0.307, 2.436, 2.631], [8.94, 3.872, 2.267], [7.891, 10.969, 9.393], [5.866, 2.26, 4.318], [5.309, 0.531, 8.055], [0.113, 10.69, 10.172], [4.648, 5.916, 8.054], [4.85, 4.795, 5.125], [0.756, 2.529, 8.912], [1.596, 1.737, 0.401], [6.743, 3.467, 0.472], [9.746, 6.961, 7.795], [8.303, 10.0, 4.368], [5.37, 7.732, 2.575], [2.336, 4.812, 6.091], [8.225, 3.572, 4.625], [8.358, 6.838, 2.476], [7.162, 9.937, 1.97], [0.899, 7.153, 5.717], [7.533, 1.411, 2.39], [7.643, 0.717, 6.522], [2.807, 3.576, 8.141], [3.927, 2.389, 6.033], [11.134, 10.0, 5.747], [9.788, 1.014, 4.186]], "Sr": [[8.459, 5.11, 6.543], [1.133, 0.267, 3.939], [3.15, 8.1, 1.729], [2.712, 7.386, 7.329], [5.12, 0.283, 2.32], [6.632, 9.284, 7.115], [1.209, 11.07, 7.714], [6.945, 2.29, 9.424]]}}, "run_times": ["melt and quench on the learned potential PET-MAD-S 1.6 (with VASP's single points, to correct its pressure), 6 runs (99 to 103 atoms): 7,680 to 11,739 s each on 4 vCPUs (AMD EPYC).", "r²SCAN+rVV10 relaxation in VASP, 6 runs (99 to 103 atoms): 379 to 6,124 s each on 16 vCPUs (AMD EPYC, Intel Xeon).", "r²SCAN response to a field in VASP, 4 runs (99 to 103 atoms): 1,196 to 3,044 s each on 16 vCPUs (AMD EPYC, Intel Xeon).", "r²SCAN+rVV10 force constants in VASP, 4 runs (99 to 103 atoms): 900 to 1,070 s each on 16 vCPUs (AMD EPYC, Intel Xeon).", "r²SCAN+rVV10 elastic constants in VASP, 6 runs (99 to 103 atoms): 1,182 to 3,191 s each on 16 vCPUs (AMD EPYC, Intel Xeon).", "HSE06 levels in VASP, 4 runs (99 to 103 atoms): 307 to 427 s each on 16 vCPUs (AMD EPYC, Intel Xeon).", "r²SCAN optical spectrum in VASP, 4 runs (99 to 103 atoms): 639 to 1,427 s each on 16 vCPUs (AMD EPYC, Intel Xeon)."]}